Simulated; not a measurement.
{"material": "amorphous Ti₀.₇Ga₀.₃O₁.₈₅ on 4H-SiC", "family": "amorphous insulators on GaN and silicon carbide", "design": {"channel": "4H-SiC", "host": "Ti", "guest": "Ga", "share": 0.3, "nitrogen": 0}, "what": "one cell of amorphous Ti₀.₇Ga₀.₃O₁.₈₅", "formula": "Ga12Ti28O74", "method": "Quenched from the melt with the learned potential PET-MAD, which also gave the vibrations, and relaxed with its cell in r²SCAN (our DFT code). The gap with vibrations is from one snapshot, so its difference from the gap at rest is noisy. A gap is at Γ. It passes over one filled level for every 20 anions, and up to as many empty ones that are spread over fewer than ten atoms. The number of empty levels that are passed over is 0 in r²SCAN, 0 in HSE06, and in dielectric-dependent PBE0 0 at rest and 2 in the snapshot. So those four gaps may not all end on the same level. With no empty level passed over in each, and the same filled ones, the gaps would be 3.42, 4.65, 5.23 and 4.62 eV. Our DFT code is version 0.2.0, and VASP is version 6.6.1, in our patched build r10. PET-MAD gives forces in two ways, as the gradient of its energy and by a quicker direct prediction, which needn't agree with it. This cell was quenched with the gradient, and the glasses in the method's own check against measurements with the direct forces. The optical permittivity is from r²SCAN in VASP.", "check_against_measurements": {"summary": "Barriers for holes were compared with 18 photoemission values from three groups, mostly of simple oxides on GaN. A change of insulator within one group's values was 0.63 eV off, against 1.03 eV for predicting no change, but among the metal oxides alone it was hardly better than predicting no change. Barriers for electrons failed the same check (1.6 eV off, no better than no change), and oxynitrides, the interface's own dipole and the other properties are unchecked.", "properties": {"barrier for holes": {"bar": "missed, with an error in a change of 0.63 eV, where 0.5 was allowed and predicting no change gives 1.03", "least_change_taken_as_resolved": "0.65 eV"}}, "failed": {"barrier for electrons": "an error in a change of 1.63 eV, against a bar of 0.50 and 1.60 for predicting no change"}}, "known_limit": "Against 12 measured cases on GaN and SiC, ten of this method's conduction edges were within about 0.8 eV, as often high as low. MgO's was about 3 eV too low, and that of an oxide of Al and Ti 1.5 eV too high. So a change in the barrier for electrons between insulators was no better than predicting none.", "caveats": ["By our own rule, a cell is partly crystallised if its cations' strongest Bragg peak is over half a perfect crystal's. Glassy ones have 0.15 to 0.4 of it, and some lie between.", "The hybrid's gaps of these glasses can miss those of real films by about 2 eV either way. Silica's is 9.9 eV against a measured 8.9 (Afanas'ev and Stesmans, 2000), and MgO's barriers on GaN are 2.3 eV for holes and 0.1 for electrons, against a measured 1.2 and 2.8 (Supardan and colleagues, 2019)."], "quench_ps": 14.7, "partly_crystallised": false, "density_g_cm3": 3.716, "optical_permittivity_zz": 4.331, "gap_ev": {"r2scan": 3.422, "hse06": 4.65, "dielectric_dependent_pbe0": 5.232, "dielectric_dependent_pbe0_with_vibrations": 4.83}, "cations": {"Ga": {"anions_around": 4.583, "median_bond_angstrom": 1.875}, "Ti": {"anions_around": 5.071, "median_bond_angstrom": 1.909}}, "largest_force_left_ev_angstrom": 0.03, "structure_from_learned_potential": {"lattice_angstrom": [[11.484, 0.0, 0.0], [0.0, 11.484, 0.0], [0.0, 0.0, 11.484]], "sites_fractional": [["Ti", 0.1075, 0.4649, 0.7438], ["Ga", 0.7269, 0.9072, 0.8207], ["Ga", 0.0888, 0.106, 0.0884], ["Ga", 0.8529, 0.3397, 0.289], ["Ti", 0.7677, 0.4157, 0.0102], ["O", 0.1519, 0.0008, 0.4734], ["O", 0.9234, 0.7927, 0.4839], ["O", 0.9103, 0.2076, 0.9326], ["Ti", 0.1454, 0.6518, 0.1726], ["O", 0.154, 0.7517, 0.5368], ["O", 0.196, 0.9862, 0.1266], ["O", 0.5185, 0.4076, 0.4441], ["Ti", 0.4612, 0.9164, 0.3092], ["O", 0.1453, 0.4094, 0.8929], ["O", 0.9172, 0.0373, 0.4968], ["O", 0.5099, 0.1552, 0.729], ["O", 0.5666, 0.7493, 0.0488], ["O", 0.571, 0.2205, 0.2812], ["O", 0.9219, 0.439, 0.9285], ["Ga", 0.1365, 0.7422, 0.6977], ["O", 0.7197, 0.42, 0.3347], ["Ti", 0.9653, 0.4008, 0.5237], ["Ga", 0.5661, 0.3888, 0.2913], ["Ti", 0.3074, 0.0034, 0.5062], ["O", 0.782, 0.8756, 0.1125], ["O", 0.4891, 0.3638, 0.8792], ["Ti", 0.3387, 0.7155, 0.5346], ["O", 0.1267, 0.256, 0.0569], ["O", 0.0712, 0.6129, 0.7544], ["Ga", 0.6281, 0.8952, 0.0847], ["O", 0.4077, 0.4212, 0.6502], ["Ti", 0.6845, 0.1555, 0.6825], ["Ti", 0.8397, 0.9127, 0.5714], ["O", 0.8619, 0.9683, 0.8883], ["O", 0.934, 0.8859, 0.6885], ["O", 0.9705, 0.3898, 0.7017], ["O", 0.3425, 0.362, 0.0594], ["Ti", 0.6191, 0.6551, 0.9247], ["O", 0.7128, 0.7472, 0.828], ["Ti", 0.0666, 0.7768, 0.4003], ["O", 0.7337, 0.367, 0.8619], ["Ti", 0.5388, 0.0919, 0.8894], ["O", 0.104, 0.7646, 0.0678], ["Ti", 0.6109, 0.6978, 0.6619], ["Ti", 0.0269, 0.3959, 0.0363], ["O", 0.262, 0.3414, 0.3931], ["O", 0.0854, 0.1323, 0.2903], ["O", 0.4799, 0.1616, 0.0142], ["O", 0.8348, 0.2031, 0.694], ["Ti", 0.3195, 0.4317, 0.5092], ["Ti", 0.8701, 0.3045, 0.8092], ["O", 0.9304, 0.5562, 0.5037], ["O", 0.9394, 0.0725, 0.1337], ["O", 0.5841, 0.5718, 0.7738], ["O", 0.1185, 0.8494, 0.8196], ["O", 0.6384, 0.3374, 0.6493], ["Ti", 0.8148, 0.6645, 0.4739], ["O", 0.09, 0.5163, 0.1098], ["O", 0.5163, 0.8059, 0.755], ["O", 0.1816, 0.4454, 0.605], ["O", 0.6148, 0.9504, 0.9313], ["O", 0.0579, 0.652, 0.3098], ["O", 0.6696, 0.1551, 0.5134], ["O", 0.499, 0.4994, 0.1963], ["O", 0.278, 0.2128, 0.8212], ["O", 0.8827, 0.3698, 0.1296], ["O", 0.9982, 0.3772, 0.3505], ["O", 0.7177, 0.5627, 0.005], ["Ti", 0.4799, 0.4212, 0.0283], ["Ti", 0.176, 0.875, 0.985], ["Ti", 0.1766, 0.978, 0.287], ["O", 0.9891, 0.906, 0.2964], ["O", 0.6871, 0.1411, 0.8467], ["O", 0.3738, 0.8516, 0.4621], ["O", 0.4928, 0.6804, 0.5685], ["O", 0.087, 0.0176, 0.9473], ["O", 0.1954, 0.8244, 0.3056], ["Ga", 0.0487, 0.1004, 0.5603], ["Ti", 0.3533, 0.1193, 0.7227], ["Ti", 0.3746, 0.8551, 0.788], ["Ti", 0.4587, 0.6517, 0.152], ["O", 0.72, 0.985, 0.6761], ["O", 0.3016, 0.6455, 0.1591], ["O", 0.8164, 0.1863, 0.3152], ["O", 0.3014, 0.73, 0.6989], ["O", 0.551, 0.9896, 0.4103], ["O", 0.4738, 0.5755, 0.9867], ["O", 0.3143, 0.8218, 0.938], ["O", 0.7296, 0.7767, 0.5755], ["O", 0.3261, 0.0204, 0.3291], ["O", 0.0689, 0.0833, 0.7147], ["Ti", 0.5316, 0.418, 0.7412], ["Ga", 0.2496, 0.2982, 0.9491], ["Ga", 0.1227, 0.272, 0.3686], ["Ti", 0.8411, 0.0815, 0.0087], ["O", 0.7896, 0.7033, 0.3249], ["O", 0.6284, 0.3478, 0.0852], ["O", 0.6944, 0.564, 0.5516], ["O", 0.7159, 0.1125, 0.088], ["O", 0.4006, 0.01, 0.8457], ["O", 0.3331, 0.1475, 0.5618], ["O", 0.533, 0.98, 0.1802], ["Ga", 0.9196, 0.0611, 0.3177], ["Ga", 0.827, 0.8446, 0.2598], ["O", 0.316, 0.5797, 0.4564], ["O", 0.3112, 0.9578, 0.6644], ["Ga", 0.5845, 0.1874, 0.1268], ["Ti", 0.0124, 0.9749, 0.8068], ["Ti", 0.6648, 0.1027, 0.373], ["Ti", 0.6705, 0.4148, 0.5072], ["O", 0.7713, 0.9722, 0.3466], ["O", 0.0638, 0.25, 0.5184], ["O", 0.8252, 0.3496, 0.5126], ["O", 0.4852, 0.7612, 0.2631]]}, "structure_after_r2scan": {"lattice_angstrom": [[11.436, -0.025, 0.473], [-0.025, 11.519, 0.296], [0.473, 0.296, 11.428]], "sites_fractional": [["Ti", 0.0996, 0.4719, 0.7312], ["Ga", 0.7157, 0.9262, 0.8292], ["Ga", 0.0892, 0.1112, 0.094], ["Ga", 0.8513, 0.3281, 0.2874], ["Ti", 0.7538, 0.3806, 0.0077], ["O", 0.1921, 0.0362, 0.4657], ["O", 0.9347, 0.775, 0.4829], ["O", 0.9229, 0.1774, 0.9163], ["Ti", 0.1381, 0.6395, 0.1584], ["O", 0.1595, 0.7513, 0.5281], ["O", 0.2066, 0.0033, 0.1203], ["O", 0.5056, 0.3899, 0.4325], ["Ti", 0.4614, 0.9075, 0.3204], ["O", 0.1394, 0.4252, 0.8844], ["O", 0.9441, 0.0233, 0.4969], ["O", 0.4949, 0.1791, 0.7539], ["O", 0.5963, 0.7251, 0.0746], ["O", 0.5794, 0.1973, 0.2901], ["O", 0.9085, 0.4176, 0.9145], ["Ga", 0.1164, 0.7623, 0.6926], ["O", 0.7126, 0.4079, 0.3185], ["Ti", 0.9507, 0.3894, 0.5176], ["Ga", 0.5654, 0.3662, 0.2748], ["Ti", 0.3521, 0.0374, 0.5021], ["O", 0.7941, 0.8965, 0.1178], ["O", 0.4835, 0.384, 0.8827], ["Ti", 0.3394, 0.7179, 0.5355], ["O", 0.1131, 0.2636, 0.0497], ["O", 0.0625, 0.6189, 0.7417], ["Ga", 0.6374, 0.8761, 0.0963], ["O", 0.4126, 0.4462, 0.6448], ["Ti", 0.6711, 0.1863, 0.6838], ["Ti", 0.8674, 0.8913, 0.5826], ["O", 0.8609, 0.9566, 0.8883], ["O", 0.9806, 0.8657, 0.6899], ["O", 0.9705, 0.3844, 0.6895], ["O", 0.3254, 0.3672, 0.0621], ["Ti", 0.6209, 0.6475, 0.9314], ["O", 0.6966, 0.7614, 0.8377], ["Ti", 0.0797, 0.7764, 0.3927], ["O", 0.7281, 0.3122, 0.8738], ["Ti", 0.5096, 0.0727, 0.9], ["O", 0.1008, 0.7729, 0.0764], ["Ti", 0.6004, 0.7309, 0.6741], ["Ti", 0.0144, 0.3965, 0.0243], ["O", 0.2614, 0.3594, 0.3805], ["O", 0.0963, 0.1416, 0.2841], ["O", 0.475, 0.1469, 0.0292], ["O", 0.8278, 0.2004, 0.69], ["Ti", 0.3324, 0.4344, 0.4943], ["Ti", 0.8789, 0.2822, 0.8079], ["O", 0.9283, 0.5442, 0.4987], ["O", 0.9376, 0.0803, 0.1519], ["O", 0.579, 0.5922, 0.7722], ["O", 0.1424, 0.8651, 0.8275], ["O", 0.6325, 0.3503, 0.6526], ["Ti", 0.8156, 0.6544, 0.4692], ["O", 0.0656, 0.5178, 0.097], ["O", 0.5048, 0.8419, 0.7508], ["O", 0.1966, 0.4479, 0.6048], ["O", 0.5912, 0.9383, 0.9565], ["O", 0.0758, 0.6509, 0.3072], ["O", 0.6553, 0.1486, 0.533], ["O", 0.4863, 0.4938, 0.2037], ["O", 0.2621, 0.2314, 0.8186], ["O", 0.8706, 0.3509, 0.1222], ["O", 0.9935, 0.3755, 0.3368], ["O", 0.7075, 0.5284, 0.9833], ["Ti", 0.4692, 0.4221, 0.0355], ["Ti", 0.183, 0.8862, 0.9961], ["Ti", 0.206, 0.0042, 0.2899], ["O", 0.99, 0.9039, 0.2953], ["O", 0.6629, 0.0863, 0.8178], ["O", 0.3665, 0.8578, 0.4609], ["O", 0.4958, 0.7035, 0.5746], ["O", 0.0702, 0.0125, 0.9623], ["O", 0.2079, 0.8519, 0.3082], ["Ga", 0.0658, 0.1013, 0.5556], ["Ti", 0.3477, 0.1397, 0.7261], ["Ti", 0.352, 0.8634, 0.7858], ["Ti", 0.4533, 0.6434, 0.1599], ["O", 0.7503, 0.9518, 0.6688], ["O", 0.2947, 0.6395, 0.1584], ["O", 0.817, 0.1758, 0.3326], ["O", 0.2885, 0.7452, 0.6968], ["O", 0.5242, 0.9995, 0.4363], ["O", 0.4681, 0.5842, 0.9962], ["O", 0.3191, 0.8193, 0.9453], ["O", 0.7438, 0.7554, 0.5843], ["O", 0.3585, 0.0357, 0.3038], ["O", 0.0729, 0.0862, 0.7125], ["Ti", 0.5246, 0.4427, 0.7362], ["Ga", 0.2437, 0.3179, 0.9439], ["Ga", 0.1267, 0.2844, 0.3561], ["Ti", 0.8538, 0.0548, 0.025], ["O", 0.7989, 0.7054, 0.3207], ["O", 0.6019, 0.3342, 0.1011], ["O", 0.6801, 0.556, 0.5144], ["O", 0.725, 0.1283, 0.062], ["O", 0.3649, 0.02, 0.8572], ["O", 0.357, 0.1791, 0.5601], ["O", 0.5692, 0.9791, 0.2008], ["Ga", 0.9288, 0.0579, 0.3294], ["Ga", 0.8383, 0.8522, 0.2658], ["O", 0.3369, 0.5867, 0.4501], ["O", 0.3269, 0.9832, 0.6564], ["Ga", 0.5802, 0.1446, 0.1402], ["Ti", 0.0185, 0.9755, 0.8157], ["Ti", 0.6647, 0.0901, 0.3915], ["Ti", 0.6578, 0.4109, 0.4879], ["O", 0.7667, 0.9626, 0.3681], ["O", 0.0613, 0.2533, 0.5095], ["O", 0.8097, 0.3421, 0.4998], ["O", 0.4726, 0.7634, 0.2626]]}, "run_times": ["r²SCAN and HSE06 on the channel's crystal in our DFT code (8 atoms): 8 s on 16 vCPUs (Intel Xeon).", "melt and quench of the insulator on the channel with PET-MAD, 10 runs (277 atoms): 732 to 2,500 s each on 16 vCPUs (AMD EPYC, Intel Xeon).", "r²SCAN relaxation of the stack in our DFT code, 10 runs (373 atoms): 135 to 520 s each on 16 vCPUs (AMD EPYC, Intel Xeon).", "melt, quench and vibrations of the glass with PET-MAD, on its energy's gradient, 6 runs (114 atoms): 4,845 to 5,196 s each on 4 vCPUs (AMD EPYC).", "r²SCAN relaxation of the glass in our DFT code, 6 runs (114 atoms): 196 to 610 s each on 16 vCPUs (AMD EPYC).", "levels of the glass in our DFT code, once with HSE06 and twice with dielectric-dependent PBE0, 6 runs (114 atoms): 370 to 831 s each on 16 vCPUs (AMD EPYC, Intel Xeon)."]}